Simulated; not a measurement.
{"formula": "La4Au", "space_group": "I4/m", "property": "relaxed structure and formation energy", "method": {"name": "r²SCAN", "program": "dft", "known_error": "On alloys and other crystals with few anions or none in our tests, it missed measured formation enthalpies by 0.05 eV per atom and volumes by 1.5% on average. Its competing phases and elements may have used any of our builds. Put on one zero, their energies agreed within 0.13 meV per atom in nine of ten, but about one magnetic run in fifty ended in another state."}, "notes": ["A learned potential took the relaxation's first steps, and DFT finished it. No distortion of lower symmetry was looked for, except any that an order of spins or orbitals brings, so the crystal may be unstable against one.", "The values with spin–orbit coupling rest on a further run, with no atom moved and the spins started along c. All the others leave it out.", "The hull is built from a list of measured and predicted phases of these elements, in the same method. Most of those were relaxed by a learned potential and then loosely by DFT, which in a few left the potential's cell as it was.", "In our tests the cohesive energies of 22 transition metals missed by 0.4 eV per atom on average, and a compound carries its elements' errors in proportion.", "The states at the Fermi level are averaged over about 0.1 eV.", "The formation energy is relative to double hcp La and fcc Au.", "Our list of phases has no other structure of this formula, so none was compared."], "caution": "Some of these results are doubtful; see the notes after them.", "values": {"formation_energy_eV_per_atom": -0.347, "energy_above_hull_meV_per_atom": 32, "cohesive_energy_eV_per_atom": 4.18, "band_gap_eV": 0.0, "states_at_fermi_level_per_eV_per_atom": 1.08, "unenhanced_sommerfeld_coefficient_mJ_per_K2_per_mol_of_atoms": 2.55, "density_g_per_cm3": 7.35, "volume_Å3_per_atom": 34.01, "magnetic_order": "antiferromagnetic", "kind_of_order_is_decided_in_this_method": true, "net_moment_μB_per_formula_unit": 0.0, "formation_energy_with_spin_orbit_eV_per_atom": -0.354, "band_gap_with_spin_orbit_eV": 0.0, "states_at_fermi_level_with_spin_orbit_per_eV_per_atom": 1.09, "dimensions_of_bonding": 3, "is_polar": false, "nearest_neighbours_Å": {"La–Au": 3.22}, "neighbours": {"La": "2 Au at 3.22 Å (73° apart) and 10 La (2 at 3.66, 6 at 3.81 and 2 at 3.85 Å) [distorted anticuboctahedron]", "Au": "8 La at 3.22 Å [cube]"}, "shortest_distances_of_other_pairs_Å": {"Au–Au": 3.85}, "lowest_mixture_of_other_formulas": [{"formula": "La2Au", "space_group": "Pnma", "share_of_atoms": 0.6, "formation_energy_eV_per_atom": -0.632, "structure_is_from": "the Materials Project"}, {"formula": "La", "share_of_atoms": 0.4}], "energy_above_that_mixture_meV_per_atom": 32}, "structure": {"cell": {"a": 9.401, "c": 3.848}, "sites": [["La", "8h", 0.2355, 0.4241, 0], ["Au", "2a", 0, 0, 0]], "relaxed_in": "r²SCAN", "before_relaxation": {"source": "a calculated one from the Alexandria database", "space_group": "I4/m", "cell": {"a": 9.278, "c": 3.847}, "sites": [["La", "8h", 0.2308, 0.4201, 0], ["Au", "2a", 0, 0, 0]]}}, "notes_on_the_results": {"notes": ["The relaxed crystal is itself among the listed phases, one from Alexandria.", "Only some starts reach its moments, and DFT often gives such a metal moments that the real one lacks, so this one's may not be real."]}, "run_times": {"relaxation_and_ground_state": ["The learned potential PET-MAD, first guess at the structure, which DFT may not use (5 atoms): 12 s on 4 vCPUs (AMD EPYC).", "r²SCAN single point, 14 runs: from 7 s (5 atoms, 192 k-points, light settings) to 2.0 min (5 atoms, 192 k-points, spin-polarised, light settings) on 4 vCPUs (AMD EPYC), summing to 9.1 min.", "r²SCAN single point, 3 runs (spin-polarised): from 32 s to 51 s (both of those: 10 atoms, 96 k-points, light settings) on 16 vCPUs (AMD EPYC), summing to 1.9 min.", "r²SCAN relaxation, 2 runs (5 atoms, 320 k-points, 5 steps): 7 s and 38 s (spin-polarised) on 16 vCPUs (AMD EPYC).", "r²SCAN single point with band energies (5 atoms, 648 k-points, bands at 370 k-points, spin-polarised): 37 s on 16 vCPUs (AMD EPYC).", "r²SCAN single point with density of states (5 atoms, 162 k-points, 1,296-point k-mesh for the density of states, spin-polarised): 21 s on 16 vCPUs (AMD EPYC).", "r²SCAN+SOC single point with density of states (5 atoms, 162 k-points, 1,296-point k-mesh for the density of states): 39 s on 16 vCPUs (AMD EPYC).", "Together these used 1.8 vCPU-hours."]}}